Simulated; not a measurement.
{"formula": "La6IrPt5", "space_group": "C2/m", "property": "Mössbauer parameters", "of": {"nucleus": "193Ir"}, "method": {"name": "r²SCAN", "program": "dft", "known_error": "These runs use's own PAW data, which differ from the ground state's."}, "notes": ["Spin–orbit coupling is left out, which can move the gradients at and beside Ir and Pt. In our tests it moved some heavy elements' by next to nothing, and Bi's in Bi₂Se₃ by over half."], "caution": "Some of these results are doubtful; see the notes after them.", "values": {"sites": {"Ir": {"isomer_shift_mm_per_s": 3.52, "quadrupole_splitting_mm_per_s": -0.2}}}, "structure": {"cell": {"a": 7.337, "b": 12.681, "c": 7.331, "beta": 109.49}, "sites": [["La", "4i", 0.2425, 0, 0.7526], ["La", "8j", 0.2438, 0.1625, 0.2445], ["Ir", "2a", 0, 0, 0], ["Pt", "2d", 0, 0.5, 0.5], ["Pt", "4g", 0, 0.3339, 0], ["Pt", "4h", 0, 0.1702, 0.5]], "relaxed_in": "r²SCAN", "starting_structure": "a calculated one from the Alexandria database"}, "ground_state": {"method": "r²SCAN", "program": "dft", "energy_above_hull_meV_per_atom": 38, "magnetic_order": "none"}, "notes_on_the_results": {"notes": ["The parameters are for atoms at rest. Velocities are for the γ ray of 73 keV. The splitting has the sign of eQVzz, for the ground level's tabulated quadrupole moment Q of +751 mb (Stone, IAEA, INDC(NDS)-0833, 2021).", "At Ir, a coarser mesh of k-points changes the quadrupole splitting by 0.10 mm/s.", "So its gradient, in 10²¹ V/m², isn't given as a value: Vzz = −1.28 at 76° to its shortest bond (to La) and η = 0.45.", "By Löwdin's projections in the DFT code, Ir's d orbitals hold 8.21 electrons, and dxy + dx²−y² − (dxz + dyz)/2 − dz² is 0.00, with z along the axis of Vzz. These counts move charge from anions to cations, so they compare only between sites with like neighbours, and to about 0.03 electron. A positive imbalance makes Vzz more positive, but uneven p orbitals, which aren't counted, often outweigh it.", "The isomer shift is against Ir metal, from the density at the nucleus by a straight line that is fitted to the measured shifts of 7 sites. So few sites make the known error itself unsure, and five of them are complex ions, which we calculated in salts of our own choice."]}, "run_times": {"this_property": ["r²SCAN single point with electric field gradients (12 atoms, 576 k-points): 63 s on 16 vCPUs (Intel Xeon).", "r²SCAN single point with electric field gradients on a coarser k-mesh as a check (12 atoms, 288 k-points): 99 s on 4 vCPUs (Intel Xeon).", "r²SCAN single point (12 atoms, 288 k-points): 40 s on 16 vCPUs (Intel Xeon).", "Together these used 34 vCPU-minutes."]}}